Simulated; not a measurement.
{"formula": "BaRhSn4", "space_group": "Cmcm", "property": "Mössbauer parameters", "of": {"nucleus": "119Sn"}, "method": {"name": "r²SCAN", "program": "dft", "known_error": "In our tests its isomer shifts missed 27 measured ones by 0.12 mm/s on average, and its splittings were typically a quarter off, and too large for tin(II)."}, "notes": ["The parameters are for atoms at rest. Velocities are for the γ ray of 23.87 keV. The splitting has the sign of eQVzz, for the excited level's tabulated quadrupole moment Q of −132 mb (Stone, IAEA, INDC(NDS)-0833, 2021). A site's number counts its element's sites in the structure's order.", "The isomer shift is against CaSnO₃ or SnO₂, from the density at the nucleus by a straight line that is fitted to the measured shifts of 27 sites. How well it ranks similar crystals hasn't been tested.", "Spin–orbit coupling is left out, which can move the gradients at and beside Sn. In our tests it moved some heavy elements' by next to nothing, and Bi's in Bi₂Se₃ by over half."], "structure": {"cell": {"a": 4.633, "b": 18.218, "c": 7.402}, "sites": [["Ba", "4c", 0, 0.3844, 0.25], ["Rh", "4c", 0, 0.714, 0.25], ["Sn", "4a", 0, 0, 0], ["Sn", "4c", 0, 0.5713, 0.25], ["Sn", "8f", 0, 0.1927, 0.0442]], "relaxed_in": "r²SCAN", "starting_structure": "a calculated one from the Alexandria database"}, "values": {"sites": {"Sn1": {"isomer_shift_mm_per_s": 2.54, "quadrupole_splitting_mm_per_s": -0.88, "Vzz_1e21_V_per_m2": 10.6, "asymmetry": 0.05, "Vzz_axis": "at 46° to its shortest bond (to Sn)"}, "Sn2": {"isomer_shift_mm_per_s": 2.46, "quadrupole_splitting_mm_per_s": 1.74, "Vzz_1e21_V_per_m2": -20.2, "asymmetry": 0.47, "Vzz_axis": "along b (towards a neighbouring Rh)"}, "Sn3": {"isomer_shift_mm_per_s": 2.13, "quadrupole_splitting_mm_per_s": -1.02, "Vzz_1e21_V_per_m2": 12.3, "asymmetry": 0.09, "Vzz_axis": "along b"}}, "mean_isomer_shift_mm_per_s": 2.32}, "ground_state": {"method": "r²SCAN", "program": "dft", "energy_above_hull_meV_per_atom": 44, "magnetic_order": "none"}, "notes_on_the_results": {"notes": ["By Löwdin's projections, Sn1's valence shell holds 1.54 s and 2.48 p electrons, of which the p orbital along the axis of Vzz holds 0.75 electrons, and the two across it 0.86 each on average; Sn2's valence shell holds 1.51 s and 2.39 p electrons, of which the p orbital along the axis of Vzz holds 0.90 electrons, and the two across it 0.75 each on average; Sn3's valence shell holds 1.42 s and 2.54 p electrons, of which the p orbital along the axis of Vzz holds 0.77 electrons, and the two across it 0.88 each on average. These counts move charge from anions to cations, so they compare only between sites with like neighbours, and to about 0.03 electron. In our tests an imbalance of under 0.2 electron followed the gradient poorly. In a few test crystals an s electron was worth about +3.6 mm/s of shift, and a p electron −0.4."]}, "run_times": {"this_property": ["r²SCAN single point with electric field gradients, 2 runs (12 atoms): 14 s (360 k-points) and 22 s (756 k-points) on 16 vCPUs (AMD EPYC).", "r²SCAN single point (12 atoms, 360 k-points): 22 s on 16 vCPUs (AMD EPYC).", "Together these used 15 vCPU-minutes."]}}